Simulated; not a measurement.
{"material": "amorphous Sc₀.₉Ga₀.₁O₁.₅ on 4H-SiC", "family": "amorphous insulators on GaN and silicon carbide", "design": {"channel": "4H-SiC", "host": "Sc", "guest": "Ga", "share": 0.1, "nitrogen": 0}, "what": "one periodic stack of amorphous Sc₀.₉Ga₀.₁O₁.₅ and 4H-SiC(0001), with two interfaces", "formula": "Ga4Sc36C120H24O72Si120", "method": "Quenched from the melt with the learned potential PET-MAD, and partly relaxed in r²SCAN with the channel's inner planes held. The barriers use this stack's line-up, HSE06 edges for the channel, and dielectric-dependent PBE0 edges for the vibrating glass. The channel is two mirrored halves, whose backs are capped with hydrogen and face each other across a gap.", "check_against_measurements": {"summary": "Barriers for holes were compared with 18 photoemission values from three groups, mostly of simple oxides on GaN. A change of insulator within one group's values was 0.63 eV off, against 1.03 eV for predicting no change, but among the metal oxides alone it was hardly better than predicting no change. Barriers for electrons failed the same check (1.6 eV off, no better than no change), and oxynitrides, the interface's own dipole and the other properties are unchecked.", "properties": {"barrier for holes": {"bar": "missed, with an error in a change of 0.63 eV, where 0.5 was allowed and predicting no change gives 1.03", "least_change_taken_as_resolved": "0.65 eV"}}, "failed": {"barrier for electrons": "an error in a change of 1.63 eV, against a bar of 0.50 and 1.60 for predicting no change"}}, "known_limit": "Against 12 measured cases on GaN and SiC, ten of this method's conduction edges were within about 0.8 eV, as often high as low. MgO's was about 3 eV too low, and that of an oxide of Al and Ti 1.5 eV too high. So a change in the barrier for electrons between insulators was no better than predicting none.", "caveats": ["By our own rule, a cell is partly crystallised if its cations' strongest Bragg peak is over half a perfect crystal's. Glassy ones have 0.15 to 0.4 of it, and some lie between.", "The hybrid's gaps of these glasses can miss those of real films by about 2 eV either way. Silica's is 9.9 eV against a measured 8.9 (Afanas'ev and Stesmans, 2000), and MgO's barriers on GaN are 2.3 eV for holes and 0.1 for electrons, against a measured 1.2 and 2.8 (Supardan and colleagues, 2019)."], "quench_ps": 13.8, "partly_crystallised": false, "strongest_bragg_peak_of_the_cations": 0.294, "barriers_ev": {"electrons": 0.547, "holes": 2.225}, "r2scan_gap_at_one_k_point_ev": 2.086, "largest_force_left_ev_angstrom": 0.044, "structure_from_learned_potential": {"lattice_angstrom": [[9.228, 5.328, 0.0], [-9.228, 5.328, 0.0], [0.0, 0.0, 46.339]], "sites_fractional": [["Si", 0.0014, 0.5055, 0.5915], ["Si", 0.1722, 0.8396, 0.5911], ["Si", 0.0029, 0.0042, 0.5913], ["Si", 0.1692, 0.3366, 0.5923], ["Si", 0.3356, 0.6694, 0.5905], ["Si", 0.3357, 0.1696, 0.591], ["Si", 0.4999, 0.5052, 0.5908], ["Si", 0.67, 0.8368, 0.5909], ["Si", 0.5037, 0.0048, 0.5916], ["Si", 0.6736, 0.3385, 0.5912], ["Si", 0.8354, 0.671, 0.5914], ["Si", 0.8351, 0.1685, 0.593], ["C", 0.1694, 0.6706, 0.5778], ["C", 0.3379, 0.005, 0.5775], ["C", 0.1696, 0.1706, 0.578], ["C", 0.3331, 0.5025, 0.5774], ["C", 0.5022, 0.8369, 0.578], ["C", 0.5038, 0.3374, 0.5786], ["C", 0.6678, 0.6697, 0.5776], ["C", 0.8361, 0.0035, 0.5779], ["C", 0.6699, 0.1701, 0.5783], ["C", 0.8358, 0.5039, 0.5773], ["C", 0.0037, 0.8377, 0.5782], ["C", 0.0017, 0.3364, 0.5792], ["Si", 0.1669, 0.6671, 0.537], ["Si", 0.3341, 0.0008, 0.5369], ["Si", 0.167, 0.1673, 0.5372], ["Si", 0.3329, 0.5002, 0.5369], ["Si", 0.5003, 0.834, 0.5371], ["Si", 0.5008, 0.334, 0.5373], ["Si", 0.6668, 0.6672, 0.537], ["Si", 0.8338, 0.0007, 0.5372], ["Si", 0.6673, 0.1672, 0.5373], ["Si", 0.8336, 0.5004, 0.5369], ["Si", 0.0006, 0.8341, 0.5373], ["Si", 0.0001, 0.3336, 0.5378], ["C", 0.1667, 0.5, 0.5236], ["C", 0.3333, 0.8333, 0.5236], ["C", 0.1667, 1.0, 0.5236], ["C", 0.3333, 0.3333, 0.5236], ["C", 0.5, 0.6667, 0.5236], ["C", 0.5, 0.1667, 0.5236], ["C", 0.6667, 0.5, 0.5236], ["C", 0.8333, 0.8333, 0.5236], ["C", 0.6667, 1.0, 0.5236], ["C", 0.8333, 0.3333, 0.5236], ["C", 0.0, 0.6667, 0.5236], ["C", 0.0, 0.1667, 0.5236], ["Si", 0.1667, 0.5, 0.4827], ["Si", 0.3333, 0.8333, 0.4827], ["Si", 0.1667, 1.0, 0.4827], ["Si", 0.3333, 0.3333, 0.4827], ["Si", 0.5, 0.6667, 0.4827], ["Si", 0.5, 0.1667, 0.4827], ["Si", 0.6667, 0.5, 0.4827], ["Si", 0.8333, 0.8333, 0.4827], ["Si", 0.6667, 1.0, 0.4827], ["Si", 0.8333, 0.3333, 0.4827], ["Si", 0.0, 0.6667, 0.4827], ["Si", 0.0, 0.1667, 0.4827], ["C", 0.1667, 0.6667, 0.4691], ["C", 0.3333, 0.0, 0.4691], ["C", 0.1667, 0.1667, 0.4691], ["C", 0.3333, 0.5, 0.4691], ["C", 0.5, 0.8333, 0.4691], ["C", 0.5, 0.3333, 0.4691], ["C", 0.6667, 0.6667, 0.4691], ["C", 0.8333, 0.0, 0.4691], ["C", 0.6667, 0.1667, 0.4691], ["C", 0.8333, 0.5, 0.4691], ["C", 0.0, 0.8333, 0.4691], ["C", 0.0, 0.3333, 0.4691], ["Si", 0.1667, 0.6667, 0.4284], ["Si", 0.3333, 0.0, 0.4284], ["Si", 0.1667, 0.1667, 0.4284], ["Si", 0.3333, 0.5, 0.4284], ["Si", 0.5, 0.8333, 0.4284], ["Si", 0.5, 0.3333, 0.4284], ["Si", 0.6667, 0.6667, 0.4284], ["Si", 0.8333, 0.0, 0.4284], ["Si", 0.6667, 0.1667, 0.4284], ["Si", 0.8333, 0.5, 0.4284], ["Si", 0.0, 0.8333, 0.4284], ["Si", 0.0, 0.3333, 0.4284], ["C", 1.0, 0.5, 0.4149], ["C", 0.1667, 0.8333, 0.4149], ["C", 0.0, 0.0, 0.4149], ["C", 0.1667, 0.3333, 0.4149], ["C", 0.3333, 0.6667, 0.4149], ["C", 0.3333, 0.1667, 0.4149], ["C", 0.5, 0.5, 0.4149], ["C", 0.6667, 0.8333, 0.4149], ["C", 0.5, 1.0, 0.4149], ["C", 0.6667, 0.3333, 0.4149], ["C", 0.8333, 0.6667, 0.4149], ["C", 0.8333, 0.1667, 0.4149], ["Si", 1.0, 0.5, 0.374], ["Si", 0.1667, 0.8333, 0.374], ["Si", 0.0, 0.0, 0.374], ["Si", 0.1667, 0.3333, 0.374], ["Si", 0.3333, 0.6667, 0.374], ["Si", 0.3333, 0.1667, 0.374], ["Si", 0.5, 0.5, 0.374], ["Si", 0.6667, 0.8333, 0.374], ["Si", 0.5, 1.0, 0.374], ["Si", 0.6667, 0.3333, 0.374], ["Si", 0.8333, 0.6667, 0.374], ["Si", 0.8333, 0.1667, 0.374], ["C", 0.1667, 0.6667, 0.3604], ["C", 0.3333, 0.0, 0.3604], ["C", 0.1667, 0.1667, 0.3604], ["C", 0.3333, 0.5, 0.3604], ["C", 0.5, 0.8333, 0.3604], ["C", 0.5, 0.3333, 0.3604], ["C", 0.6667, 0.6667, 0.3604], ["C", 0.8333, 0.0, 0.3604], ["C", 0.6667, 0.1667, 0.3604], ["C", 0.8333, 0.5, 0.3604], ["C", 0.0, 0.8333, 0.3604], ["C", 0.0, 0.3333, 0.3604], ["H", 0.1667, 0.6667, 0.3373], ["H", 0.3333, 0.0, 0.3373], ["H", 0.1667, 0.1667, 0.3373], ["H", 0.3333, 0.5, 0.3373], ["H", 0.5, 0.8333, 0.3373], ["H", 0.5, 0.3333, 0.3373], ["H", 0.6667, 0.6667, 0.3373], ["H", 0.8333, 0.0, 0.3373], ["H", 0.6667, 0.1667, 0.3373], ["H", 0.8333, 0.5, 0.3373], ["H", 0.0, 0.8333, 0.3373], ["H", 0.0, 0.3333, 0.3373], ["Si", 0.9957, 0.4993, 0.9997], ["Si", 0.1658, 0.8388, 0.9993], ["Si", 0.9988, 0.0013, 0.9984], ["Si", 0.162, 0.3336, 0.9985], ["Si", 0.3274, 0.6647, 0.9998], ["Si", 0.334, 0.1681, 0.0015], ["Si", 0.497, 0.499, 0.0008], ["Si", 0.6618, 0.8275, 0.9986], ["Si", 0.498, 0.9999, 0.9983], ["Si", 0.6665, 0.334, 0.9994], ["Si", 0.8321, 0.6656, 0.9991], ["Si", 0.8313, 0.1668, 0.9992], ["C", 0.1638, 0.6691, 0.0128], ["C", 0.3335, 0.0009, 0.0138], ["C", 0.1646, 0.1671, 0.0128], ["C", 0.3297, 0.4995, 0.0133], ["C", 0.4974, 0.8317, 0.0124], ["C", 0.5004, 0.3342, 0.0139], ["C", 0.6652, 0.6657, 0.0133], ["C", 0.8301, 0.9977, 0.0119], ["C", 0.6648, 0.1661, 0.0127], ["C", 0.8307, 0.4999, 0.0135], ["C", 0.998, 0.8349, 0.0126], ["C", 0.9966, 0.3322, 0.0135], ["Si", 0.1662, 0.6673, 0.0539], ["Si", 0.3335, 0.9999, 0.0543], ["Si", 0.1658, 0.1666, 0.0539], ["Si", 0.3324, 0.4999, 0.0541], ["Si", 0.4997, 0.8331, 0.0537], ["Si", 0.5005, 0.3336, 0.0545], ["Si", 0.6666, 0.6668, 0.0541], ["Si", 0.8328, 0.9994, 0.0536], ["Si", 0.6664, 0.1666, 0.0538], ["Si", 0.8328, 0.4998, 0.0541], ["Si", 0.9998, 0.8338, 0.0538], ["Si", 0.9993, 0.333, 0.054], ["C", 0.1667, 0.5, 0.0678], ["C", 0.3333, 0.8333, 0.0678], ["C", 0.1667, 1.0, 0.0678], ["C", 0.3333, 0.3333, 0.0678], ["C", 0.5, 0.6667, 0.0678], ["C", 0.5, 0.1667, 0.0678], ["C", 0.6667, 0.5, 0.0678], ["C", 0.8333, 0.8333, 0.0678], ["C", 0.6667, 1.0, 0.0678], ["C", 0.8333, 0.3333, 0.0678], ["C", 0.0, 0.6667, 0.0678], ["C", 0.0, 0.1667, 0.0678], ["Si", 0.1667, 0.5, 0.1087], ["Si", 0.3333, 0.8333, 0.1087], ["Si", 0.1667, 1.0, 0.1087], ["Si", 0.3333, 0.3333, 0.1087], ["Si", 0.5, 0.6667, 0.1087], ["Si", 0.5, 0.1667, 0.1087], ["Si", 0.6667, 0.5, 0.1087], ["Si", 0.8333, 0.8333, 0.1087], ["Si", 0.6667, 1.0, 0.1087], ["Si", 0.8333, 0.3333, 0.1087], ["Si", 0.0, 0.6667, 0.1087], ["Si", 0.0, 0.1667, 0.1087], ["C", 0.1667, 0.6667, 0.1223], ["C", 0.3333, 0.0, 0.1223], ["C", 0.1667, 0.1667, 0.1223], ["C", 0.3333, 0.5, 0.1223], ["C", 0.5, 0.8333, 0.1223], ["C", 0.5, 0.3333, 0.1223], ["C", 0.6667, 0.6667, 0.1223], ["C", 0.8333, 0.0, 0.1223], ["C", 0.6667, 0.1667, 0.1223], ["C", 0.8333, 0.5, 0.1223], ["C", 0.0, 0.8333, 0.1223], ["C", 0.0, 0.3333, 0.1223], ["Si", 0.1667, 0.6667, 0.163], ["Si", 0.3333, 0.0, 0.163], ["Si", 0.1667, 0.1667, 0.163], ["Si", 0.3333, 0.5, 0.163], ["Si", 0.5, 0.8333, 0.163], ["Si", 0.5, 0.3333, 0.163], ["Si", 0.6667, 0.6667, 0.163], ["Si", 0.8333, 0.0, 0.163], ["Si", 0.6667, 0.1667, 0.163], ["Si", 0.8333, 0.5, 0.163], ["Si", 0.0, 0.8333, 0.163], ["Si", 0.0, 0.3333, 0.163], ["C", 1.0, 0.5, 0.1765], ["C", 0.1667, 0.8333, 0.1765], ["C", 0.0, 0.0, 0.1765], ["C", 0.1667, 0.3333, 0.1765], ["C", 0.3333, 0.6667, 0.1765], ["C", 0.3333, 0.1667, 0.1765], ["C", 0.5, 0.5, 0.1765], ["C", 0.6667, 0.8333, 0.1765], ["C", 0.5, 1.0, 0.1765], ["C", 0.6667, 0.3333, 0.1765], ["C", 0.8333, 0.6667, 0.1765], ["C", 0.8333, 0.1667, 0.1765], ["Si", 1.0, 0.5, 0.2173], ["Si", 0.1667, 0.8333, 0.2173], ["Si", 0.0, 0.0, 0.2173], ["Si", 0.1667, 0.3333, 0.2173], ["Si", 0.3333, 0.6667, 0.2173], ["Si", 0.3333, 0.1667, 0.2173], ["Si", 0.5, 0.5, 0.2173], ["Si", 0.6667, 0.8333, 0.2173], ["Si", 0.5, 1.0, 0.2173], ["Si", 0.6667, 0.3333, 0.2173], ["Si", 0.8333, 0.6667, 0.2173], ["Si", 0.8333, 0.1667, 0.2173], ["C", 0.1667, 0.6667, 0.231], ["C", 0.3333, 0.0, 0.231], ["C", 0.1667, 0.1667, 0.231], ["C", 0.3333, 0.5, 0.231], ["C", 0.5, 0.8333, 0.231], ["C", 0.5, 0.3333, 0.231], ["C", 0.6667, 0.6667, 0.231], ["C", 0.8333, 0.0, 0.231], ["C", 0.6667, 0.1667, 0.231], ["C", 0.8333, 0.5, 0.231], ["C", 0.0, 0.8333, 0.231], ["C", 0.0, 0.3333, 0.231], ["H", 0.1667, 0.6667, 0.254], ["H", 0.3333, 0.0, 0.254], ["H", 0.1667, 0.1667, 0.254], ["H", 0.3333, 0.5, 0.254], ["H", 0.5, 0.8333, 0.254], ["H", 0.5, 0.3333, 0.254], ["H", 0.6667, 0.6667, 0.254], ["H", 0.8333, 0.0, 0.254], ["H", 0.6667, 0.1667, 0.254], ["H", 0.8333, 0.5, 0.254], ["H", 0.0, 0.8333, 0.254], ["H", 0.0, 0.3333, 0.254], ["O", 0.1555, 0.3402, 0.9637], ["O", 0.3223, 0.1488, 0.7378], ["O", 0.3158, 0.3971, 0.7759], ["Sc", 0.1871, 0.0416, 0.939], ["O", 0.6854, 0.007, 0.6759], ["O", 0.8637, 0.7935, 0.8231], ["O", 0.6618, 0.3306, 0.9637], ["Sc", 0.3273, 0.5009, 0.6565], ["O", 0.0018, 0.5241, 0.6266], ["O", 0.2585, 0.1538, 0.8059], ["O", 0.432, 0.2976, 0.8577], ["O", 0.0354, 0.7189, 0.7346], ["Sc", 0.0186, 0.5351, 0.7068], ["O", 0.8624, 0.6262, 0.8894], ["O", 0.1772, 0.8648, 0.9639], ["O", 0.5882, 0.2536, 0.9099], ["O", 0.8335, 0.6704, 0.6258], ["O", 0.3374, 0.6684, 0.6268], ["O", 0.4842, 0.5008, 0.626], ["Sc", 0.5398, 0.5781, 0.7662], ["O", 0.0016, 0.0088, 0.962], ["Sc", 0.3648, 0.4052, 0.8861], ["Sc", 0.587, 0.9143, 0.8821], ["O", 0.6715, 0.8426, 0.6263], ["O", 0.1906, 0.55, 0.6806], ["Sc", 0.1563, 0.4333, 0.7679], ["Sc", 0.1994, 0.7487, 0.7656], ["O", 0.7337, 0.0638, 0.909], ["O", 0.5579, 0.5285, 0.9121], ["Ga", 0.665, 0.7336, 0.8215], ["Sc", 0.9085, 0.0631, 0.719], ["O", 0.1812, 0.5753, 0.7363], ["Sc", 0.646, 0.6511, 0.7061], ["O", 0.4947, 0.4957, 0.9654], ["Sc", 0.8372, 0.5371, 0.6547], ["O", 0.1545, 0.6775, 0.9119], ["Sc", 0.1593, 0.165, 0.6559], ["O", 0.3155, 0.2272, 0.9112], ["Sc", 0.7466, 0.2403, 0.9312], ["O", 0.517, 0.1923, 0.6749], ["O", 0.5324, 0.7253, 0.7331], ["Sc", 0.4976, 0.3347, 0.9398], ["Sc", 0.441, 0.2808, 0.71], ["O", 0.49, 0.9921, 0.9632], ["Sc", 0.0927, 0.9628, 0.819], ["O", 0.9823, 0.0192, 0.7881], ["Sc", 0.8381, 0.9717, 0.6554], ["O", 0.1954, 0.6013, 0.7947], ["O", 0.3376, 0.1691, 0.6269], ["Sc", 0.5201, 0.8452, 0.6534], ["O", 0.0172, 0.9723, 0.7347], ["O", 0.9918, 0.4951, 0.9651], ["O", 0.5858, 0.7799, 0.7903], ["Ga", 0.9115, 0.1403, 0.7798], ["O", 0.1801, 0.3379, 0.6278], ["O", 0.4668, 0.7958, 0.9132], ["O", 0.0967, 0.9033, 0.8606], ["Sc", 0.5163, 0.3579, 0.6493], ["Sc", 0.0308, 0.8542, 0.7016], ["Sc", 0.3275, 0.8389, 0.9389], ["O", 0.4863, 0.6733, 0.6787], ["O", 0.9929, 0.1363, 0.6802], ["Sc", 0.4597, 0.6296, 0.9361], ["O", 0.3429, 0.3331, 0.6748], ["O", 0.3498, 0.8407, 0.6759], ["O", 0.9323, 0.3807, 0.9099], ["O", 0.8524, 0.3797, 0.683], ["Sc", 0.4247, 0.1447, 0.8843], ["O", 0.3406, 0.1743, 0.9657], ["Sc", 0.9327, 0.8144, 0.7657], ["O", 0.8265, 0.1604, 0.6281], ["Sc", 0.1961, 0.1633, 0.7647], ["O", 0.0416, 0.2333, 0.7464], ["O", 0.2875, 0.4946, 0.9125], ["O", 0.0049, 0.0152, 0.6267], ["Sc", 0.7711, 0.6569, 0.9252], ["Ga", 0.574, 0.8791, 0.7593], ["Sc", 0.7163, 0.1999, 0.6609], ["O", 0.0865, 0.6019, 0.8568], ["O", 0.5686, 0.5397, 0.8087], ["Sc", 0.1289, 0.4825, 0.8306], ["O", 0.7562, 0.043, 0.7533], ["Sc", 0.3472, 0.0124, 0.6563], ["O", 0.2735, 0.432, 0.846], ["Sc", 0.8755, 0.7996, 0.8681], ["O", 0.1941, 0.8504, 0.6262], ["O", 0.1143, 0.8472, 0.7882], ["Sc", 0.1192, 0.4701, 0.9377], ["Sc", 0.38, 0.3584, 0.8209], ["O", 0.3168, 0.6595, 0.9634], ["O", 0.5123, 0.4654, 0.7286], ["O", 0.2798, 0.9645, 0.9105], ["Sc", 0.8117, 0.983, 0.9397], ["O", 0.684, 0.3453, 0.6275], ["O", 0.6674, 0.8042, 0.8579], ["Sc", 0.1695, 0.6792, 0.6505], ["O", 0.398, 0.8605, 0.7476], ["O", 0.8356, 0.8422, 0.6896], ["Ga", 0.984, 0.5503, 0.8918], ["O", 0.6571, 0.8141, 0.9623], ["O", 0.66, 0.5073, 0.6764], ["Sc", 0.3624, 0.7127, 0.711], ["O", 0.0162, 0.6769, 0.6777], ["O", 0.1845, 0.0112, 0.6773], ["O", 0.7467, 0.6852, 0.7483], ["O", 0.8434, 0.8563, 0.9095], ["O", 0.5061, 0.0061, 0.6274], ["O", 0.4321, 0.9597, 0.866], ["Sc", 0.2206, 0.8181, 0.8764], ["O", 0.8327, 0.664, 0.9642], ["O", 0.9979, 0.3126, 0.8], ["O", 0.8253, 0.158, 0.9633]]}, "structure_after_r2scan": {"lattice_angstrom": [[9.228, 5.328, 0.0], [-9.228, 5.328, 0.0], [0.0, 0.0, 46.339]], "sites_fractional": [["Si", 0.0005, 0.5027, 0.5915], ["Si", 0.1713, 0.8373, 0.5912], ["Si", 0.0022, 0.0017, 0.5913], ["Si", 0.1685, 0.3343, 0.5923], ["Si", 0.3353, 0.667, 0.5905], ["Si", 0.3348, 0.1672, 0.5911], ["Si", 0.4997, 0.5031, 0.591], ["Si", 0.6693, 0.8342, 0.591], ["Si", 0.5034, 0.0025, 0.5917], ["Si", 0.6728, 0.3361, 0.5911], ["Si", 0.8351, 0.6694, 0.5915], ["Si", 0.8347, 0.1659, 0.593], ["C", 0.1689, 0.6685, 0.578], ["C", 0.3373, 0.0028, 0.5778], ["C", 0.169, 0.1685, 0.5781], ["C", 0.3331, 0.5005, 0.5776], ["C", 0.5018, 0.835, 0.5782], ["C", 0.5031, 0.3353, 0.5788], ["C", 0.6674, 0.6677, 0.5778], ["C", 0.8355, 0.0013, 0.578], ["C", 0.6695, 0.1681, 0.5784], ["C", 0.8352, 0.5022, 0.5775], ["C", 0.0033, 0.8357, 0.5782], ["C", 0.0011, 0.3342, 0.5793], ["Si", 0.1668, 0.6668, 0.5371], ["Si", 0.3341, 0.0005, 0.537], ["Si", 0.1669, 0.1669, 0.5372], ["Si", 0.3329, 0.4999, 0.5369], ["Si", 0.5002, 0.8336, 0.5371], ["Si", 0.5007, 0.3336, 0.5373], ["Si", 0.6667, 0.6668, 0.5371], ["Si", 0.8337, 0.0003, 0.5372], ["Si", 0.6672, 0.1668, 0.5373], ["Si", 0.8335, 0.5001, 0.537], ["Si", 0.0005, 0.8337, 0.5373], ["Si", 1.0, 0.3332, 0.5377], ["C", 0.1667, 0.5, 0.5236], ["C", 0.3333, 0.8333, 0.5236], ["C", 0.1667, 1.0, 0.5236], ["C", 0.3333, 0.3333, 0.5236], ["C", 0.5, 0.6667, 0.5236], ["C", 0.5, 0.1667, 0.5236], ["C", 0.6667, 0.5, 0.5236], ["C", 0.8333, 0.8333, 0.5236], ["C", 0.6667, 1.0, 0.5236], ["C", 0.8333, 0.3333, 0.5236], ["C", 0.0, 0.6667, 0.5236], ["C", 0.0, 0.1667, 0.5236], ["Si", 0.1667, 0.5, 0.4827], ["Si", 0.3333, 0.8333, 0.4827], ["Si", 0.1667, 1.0, 0.4827], ["Si", 0.3333, 0.3333, 0.4827], ["Si", 0.5, 0.6667, 0.4827], ["Si", 0.5, 0.1667, 0.4827], ["Si", 0.6667, 0.5, 0.4827], ["Si", 0.8333, 0.8333, 0.4827], ["Si", 0.6667, 1.0, 0.4827], ["Si", 0.8333, 0.3333, 0.4827], ["Si", 0.0, 0.6667, 0.4827], ["Si", 0.0, 0.1667, 0.4827], ["C", 0.1667, 0.6667, 0.4691], ["C", 0.3333, 0.0, 0.4691], ["C", 0.1667, 0.1667, 0.4691], ["C", 0.3333, 0.5, 0.4691], ["C", 0.5, 0.8333, 0.4691], ["C", 0.5, 0.3333, 0.4691], ["C", 0.6667, 0.6667, 0.4691], ["C", 0.8333, 0.0, 0.4691], ["C", 0.6667, 0.1667, 0.4691], ["C", 0.8333, 0.5, 0.4691], ["C", 0.0, 0.8333, 0.4691], ["C", 0.0, 0.3333, 0.4691], ["Si", 0.1667, 0.6667, 0.4284], ["Si", 0.3333, 0.0, 0.4284], ["Si", 0.1667, 0.1667, 0.4284], ["Si", 0.3333, 0.5, 0.4284], ["Si", 0.5, 0.8333, 0.4284], ["Si", 0.5, 0.3333, 0.4284], ["Si", 0.6667, 0.6667, 0.4284], ["Si", 0.8333, 0.0, 0.4284], ["Si", 0.6667, 0.1667, 0.4284], ["Si", 0.8333, 0.5, 0.4284], ["Si", 0.0, 0.8333, 0.4284], ["Si", 0.0, 0.3333, 0.4284], ["C", 1.0, 0.5, 0.4149], ["C", 0.1667, 0.8333, 0.4149], ["C", 0.0, 0.0, 0.4149], ["C", 0.1667, 0.3333, 0.4149], ["C", 0.3333, 0.6667, 0.4149], ["C", 0.3333, 0.1667, 0.4149], ["C", 0.5, 0.5, 0.4149], ["C", 0.6667, 0.8333, 0.4149], ["C", 0.5, 1.0, 0.4149], ["C", 0.6667, 0.3333, 0.4149], ["C", 0.8333, 0.6667, 0.4149], ["C", 0.8333, 0.1667, 0.4149], ["Si", 1.0, 0.5, 0.374], ["Si", 0.1667, 0.8333, 0.374], ["Si", 0.0, 0.0, 0.374], ["Si", 0.1667, 0.3333, 0.374], ["Si", 0.3333, 0.6667, 0.374], ["Si", 0.3333, 0.1667, 0.374], ["Si", 0.5, 0.5, 0.374], ["Si", 0.6667, 0.8333, 0.374], ["Si", 0.5, 1.0, 0.374], ["Si", 0.6667, 0.3333, 0.374], ["Si", 0.8333, 0.6667, 0.374], ["Si", 0.8333, 0.1667, 0.374], ["C", 0.1667, 0.6667, 0.3604], ["C", 0.3333, 0.0, 0.3604], ["C", 0.1667, 0.1667, 0.3604], ["C", 0.3333, 0.5, 0.3604], ["C", 0.5, 0.8333, 0.3604], ["C", 0.5, 0.3333, 0.3604], ["C", 0.6667, 0.6667, 0.3604], ["C", 0.8333, 0.0, 0.3604], ["C", 0.6667, 0.1667, 0.3604], ["C", 0.8333, 0.5, 0.3604], ["C", 0.0, 0.8333, 0.3604], ["C", 0.0, 0.3333, 0.3604], ["H", 0.1667, 0.6667, 0.3373], ["H", 0.3333, 0.0, 0.3373], ["H", 0.1667, 0.1667, 0.3373], ["H", 0.3333, 0.5, 0.3373], ["H", 0.5, 0.8333, 0.3373], ["H", 0.5, 0.3333, 0.3373], ["H", 0.6667, 0.6667, 0.3373], ["H", 0.8333, 0.0, 0.3373], ["H", 0.6667, 0.1667, 0.3373], ["H", 0.8333, 0.5, 0.3373], ["H", 0.0, 0.8333, 0.3373], ["H", 0.0, 0.3333, 0.3373], ["Si", 0.9955, 0.4973, 0.0001], ["Si", 0.1652, 0.8358, 0.9999], ["Si", 0.9985, 0.999, 0.999], ["Si", 0.1618, 0.3314, 0.9992], ["Si", 0.3273, 0.6621, 0.0003], ["Si", 0.3325, 0.1651, 0.0018], ["Si", 0.4969, 0.4968, 0.0011], ["Si", 0.661, 0.8253, 0.9992], ["Si", 0.4972, 0.9974, 0.9987], ["Si", 0.666, 0.332, 0.9995], ["Si", 0.8319, 0.6638, 0.9997], ["Si", 0.8307, 0.1643, 0.9995], ["C", 0.1637, 0.6669, 0.0131], ["C", 0.3329, 0.9989, 0.014], ["C", 0.1641, 0.1652, 0.0131], ["C", 0.3299, 0.4976, 0.0135], ["C", 0.4969, 0.8299, 0.0126], ["C", 0.4995, 0.3318, 0.0139], ["C", 0.6647, 0.6636, 0.0135], ["C", 0.8297, 0.9958, 0.0122], ["C", 0.6643, 0.1643, 0.0127], ["C", 0.8304, 0.498, 0.0136], ["C", 0.9978, 0.833, 0.013], ["C", 0.9962, 0.3302, 0.0137], ["Si", 0.1662, 0.6669, 0.054], ["Si", 0.3335, 0.9996, 0.0544], ["Si", 0.1657, 0.1663, 0.0541], ["Si", 0.3324, 0.4996, 0.0542], ["Si", 0.4995, 0.8327, 0.0538], ["Si", 0.5003, 0.3331, 0.0545], ["Si", 0.6664, 0.6663, 0.0542], ["Si", 0.8327, 0.999, 0.0537], ["Si", 0.6662, 0.1663, 0.0538], ["Si", 0.8326, 0.4993, 0.0542], ["Si", 0.9997, 0.8334, 0.054], ["Si", 0.999, 0.3325, 0.0541], ["C", 0.1667, 0.5, 0.0678], ["C", 0.3333, 0.8333, 0.0678], ["C", 0.1667, 1.0, 0.0678], ["C", 0.3333, 0.3333, 0.0678], ["C", 0.5, 0.6667, 0.0678], ["C", 0.5, 0.1667, 0.0678], ["C", 0.6667, 0.5, 0.0678], ["C", 0.8333, 0.8333, 0.0678], ["C", 0.6667, 1.0, 0.0678], ["C", 0.8333, 0.3333, 0.0678], ["C", 0.0, 0.6667, 0.0678], ["C", 0.0, 0.1667, 0.0678], ["Si", 0.1667, 0.5, 0.1087], ["Si", 0.3333, 0.8333, 0.1087], ["Si", 0.1667, 1.0, 0.1087], ["Si", 0.3333, 0.3333, 0.1087], ["Si", 0.5, 0.6667, 0.1087], ["Si", 0.5, 0.1667, 0.1087], ["Si", 0.6667, 0.5, 0.1087], ["Si", 0.8333, 0.8333, 0.1087], ["Si", 0.6667, 1.0, 0.1087], ["Si", 0.8333, 0.3333, 0.1087], ["Si", 0.0, 0.6667, 0.1087], ["Si", 0.0, 0.1667, 0.1087], ["C", 0.1667, 0.6667, 0.1223], ["C", 0.3333, 0.0, 0.1223], ["C", 0.1667, 0.1667, 0.1223], ["C", 0.3333, 0.5, 0.1223], ["C", 0.5, 0.8333, 0.1223], ["C", 0.5, 0.3333, 0.1223], ["C", 0.6667, 0.6667, 0.1223], ["C", 0.8333, 0.0, 0.1223], ["C", 0.6667, 0.1667, 0.1223], ["C", 0.8333, 0.5, 0.1223], ["C", 0.0, 0.8333, 0.1223], ["C", 0.0, 0.3333, 0.1223], ["Si", 0.1667, 0.6667, 0.163], ["Si", 0.3333, 0.0, 0.163], ["Si", 0.1667, 0.1667, 0.163], ["Si", 0.3333, 0.5, 0.163], ["Si", 0.5, 0.8333, 0.163], ["Si", 0.5, 0.3333, 0.163], ["Si", 0.6667, 0.6667, 0.163], ["Si", 0.8333, 0.0, 0.163], ["Si", 0.6667, 0.1667, 0.163], ["Si", 0.8333, 0.5, 0.163], ["Si", 0.0, 0.8333, 0.163], ["Si", 0.0, 0.3333, 0.163], ["C", 1.0, 0.5, 0.1765], ["C", 0.1667, 0.8333, 0.1765], ["C", 0.0, 0.0, 0.1765], ["C", 0.1667, 0.3333, 0.1765], ["C", 0.3333, 0.6667, 0.1765], ["C", 0.3333, 0.1667, 0.1765], ["C", 0.5, 0.5, 0.1765], ["C", 0.6667, 0.8333, 0.1765], ["C", 0.5, 1.0, 0.1765], ["C", 0.6667, 0.3333, 0.1765], ["C", 0.8333, 0.6667, 0.1765], ["C", 0.8333, 0.1667, 0.1765], ["Si", 1.0, 0.5, 0.2173], ["Si", 0.1667, 0.8333, 0.2173], ["Si", 0.0, 0.0, 0.2173], ["Si", 0.1667, 0.3333, 0.2173], ["Si", 0.3333, 0.6667, 0.2173], ["Si", 0.3333, 0.1667, 0.2173], ["Si", 0.5, 0.5, 0.2173], ["Si", 0.6667, 0.8333, 0.2173], ["Si", 0.5, 1.0, 0.2173], ["Si", 0.6667, 0.3333, 0.2173], ["Si", 0.8333, 0.6667, 0.2173], ["Si", 0.8333, 0.1667, 0.2173], ["C", 0.1667, 0.6667, 0.231], ["C", 0.3333, 0.0, 0.231], ["C", 0.1667, 0.1667, 0.231], ["C", 0.3333, 0.5, 0.231], ["C", 0.5, 0.8333, 0.231], ["C", 0.5, 0.3333, 0.231], ["C", 0.6667, 0.6667, 0.231], ["C", 0.8333, 0.0, 0.231], ["C", 0.6667, 0.1667, 0.231], ["C", 0.8333, 0.5, 0.231], ["C", 0.0, 0.8333, 0.231], ["C", 0.0, 0.3333, 0.231], ["H", 0.1667, 0.6667, 0.254], ["H", 0.3333, 0.0, 0.254], ["H", 0.1667, 0.1667, 0.254], ["H", 0.3333, 0.5, 0.254], ["H", 0.5, 0.8333, 0.254], ["H", 0.5, 0.3333, 0.254], ["H", 0.6667, 0.6667, 0.254], ["H", 0.8333, 0.0, 0.254], ["H", 0.6667, 0.1667, 0.254], ["H", 0.8333, 0.5, 0.254], ["H", 0.0, 0.8333, 0.254], ["H", 0.0, 0.3333, 0.254], ["O", 0.1555, 0.3363, 0.9644], ["O", 0.3272, 0.1378, 0.7389], ["O", 0.3116, 0.3799, 0.7756], ["Sc", 0.1824, 0.0303, 0.9396], ["O", 0.6837, 0.0004, 0.6761], ["O", 0.8575, 0.7787, 0.8251], ["O", 0.6597, 0.3276, 0.9637], ["Sc", 0.3269, 0.4963, 0.6559], ["O", 1.0, 0.5179, 0.6267], ["O", 0.2481, 0.1346, 0.8063], ["O", 0.4266, 0.2854, 0.8579], ["O", 0.0339, 0.7078, 0.7339], ["Sc", 0.0151, 0.5244, 0.7059], ["O", 0.8603, 0.6143, 0.8909], ["O", 0.1769, 0.859, 0.9645], ["O", 0.5788, 0.2384, 0.9108], ["O", 0.8337, 0.6691, 0.6261], ["O", 0.3371, 0.6649, 0.6269], ["O", 0.4847, 0.4974, 0.6263], ["Sc", 0.5363, 0.5605, 0.7664], ["O", 0.0009, 0.0039, 0.9627], ["Sc", 0.36, 0.3943, 0.8863], ["Sc", 0.5837, 0.9036, 0.8824], ["O", 0.669, 0.8376, 0.6265], ["O", 0.1888, 0.5441, 0.6805], ["Sc", 0.1509, 0.4146, 0.7674], ["Sc", 0.1938, 0.7295, 0.7655], ["O", 0.7291, 0.0526, 0.9095], ["O", 0.5526, 0.5168, 0.9122], ["Ga", 0.6596, 0.7178, 0.8221], ["Sc", 0.9036, 0.0446, 0.7181], ["O", 0.174, 0.5587, 0.7362], ["Sc", 0.6422, 0.6392, 0.7062], ["O", 0.4948, 0.4911, 0.9656], ["Sc", 0.8357, 0.5312, 0.6537], ["O", 0.1516, 0.666, 0.9124], ["Sc", 0.1584, 0.1614, 0.6555], ["O", 0.3091, 0.2156, 0.9113], ["Sc", 0.7385, 0.2272, 0.9318], ["O", 0.515, 0.1857, 0.675], ["O", 0.5207, 0.7019, 0.7339], ["Sc", 0.4913, 0.3249, 0.9402], ["Sc", 0.4364, 0.266, 0.7096], ["O", 0.4885, 0.9881, 0.9635], ["Sc", 0.082, 0.94, 0.8191], ["O", 0.9752, 0.9966, 0.7876], ["Sc", 0.8366, 0.9669, 0.6547], ["O", 0.1854, 0.5797, 0.7945], ["O", 0.3366, 0.1653, 0.6272], ["Sc", 0.5181, 0.8396, 0.6535], ["O", 0.0213, 0.9622, 0.7341], ["O", 0.9925, 0.4927, 0.9655], ["O", 0.5787, 0.7619, 0.7908], ["Ga", 0.9076, 0.1204, 0.7791], ["O", 0.1788, 0.3344, 0.6279], ["O", 0.4638, 0.7872, 0.9136], ["O", 0.0911, 0.888, 0.8611], ["Sc", 0.5146, 0.3529, 0.6494], ["Sc", 0.0319, 0.8466, 0.7004], ["Sc", 0.3268, 0.832, 0.9395], ["O", 0.4846, 0.6677, 0.6792], ["O", 0.9914, 0.1289, 0.6802], ["Sc", 0.4554, 0.6199, 0.9362], ["O", 0.3413, 0.3294, 0.6752], ["O", 0.3468, 0.8346, 0.6762], ["O", 0.9262, 0.3687, 0.9109], ["O", 0.8481, 0.3716, 0.6829], ["Sc", 0.4177, 0.1319, 0.8846], ["O", 0.3358, 0.1671, 0.9661], ["Sc", 0.9345, 0.8002, 0.7638], ["O", 0.8261, 0.1546, 0.6283], ["Sc", 0.1935, 0.1463, 0.7648], ["O", 0.0371, 0.2145, 0.7464], ["O", 0.284, 0.4838, 0.9129], ["O", 0.0046, 0.0108, 0.6268], ["Sc", 0.7657, 0.644, 0.9264], ["Ga", 0.569, 0.8594, 0.7595], ["Sc", 0.713, 0.1926, 0.6602], ["O", 0.0829, 0.5845, 0.8573], ["O", 0.5638, 0.5239, 0.8091], ["Sc", 0.1188, 0.4621, 0.8304], ["O", 0.7517, 0.0211, 0.7532], ["Sc", 0.3451, 0.0063, 0.6558], ["O", 0.2642, 0.4141, 0.8457], ["Sc", 0.871, 0.7858, 0.8696], ["O", 0.1918, 0.8458, 0.6265], ["O", 0.1054, 0.8235, 0.7887], ["Sc", 0.1152, 0.4614, 0.9384], ["Sc", 0.3727, 0.3407, 0.821], ["O", 0.3165, 0.6545, 0.9639], ["O", 0.5174, 0.4508, 0.7288], ["O", 0.2742, 0.9525, 0.9109], ["Sc", 0.8105, 0.9752, 0.9402], ["O", 0.6819, 0.3406, 0.6276], ["O", 0.6603, 0.7894, 0.8586], ["Sc", 0.1681, 0.6733, 0.6499], ["O", 0.3933, 0.843, 0.7481], ["O", 0.835, 0.8391, 0.6904], ["Ga", 0.9816, 0.5374, 0.8922], ["O", 0.6554, 0.8111, 0.963], ["O", 0.6603, 0.5022, 0.6761], ["Sc", 0.3573, 0.7014, 0.7109], ["O", 0.0139, 0.6686, 0.6773], ["O", 0.1872, 0.0104, 0.6778], ["O", 0.7436, 0.6764, 0.7483], ["O", 0.8387, 0.8435, 0.9105], ["O", 0.5063, 0.0028, 0.6278], ["O", 0.4282, 0.9485, 0.8668], ["Sc", 0.2177, 0.8054, 0.877], ["O", 0.8335, 0.6633, 0.9648], ["O", 0.9915, 0.2899, 0.8001], ["O", 0.8232, 0.1517, 0.9637]]}, "definitions": "The barrier for holes is the channel's valence edge less the insulator's, and that for electrons is the insulator's conduction edge less the channel's. By our own rule, the glass's valence edge passes over one filled level for every 20 anions, which in oxides usually puts it 0.2 to 0.7 eV under the highest, and with nitrogen can put it further. Its conduction edge passes over up to as many empty levels that are spread over fewer than ten atoms.", "run_times": ["r²SCAN and HSE06 on the channel's crystal (8 atoms): 8 s on 16 vCPUs (Intel Xeon).", "melt, quench and vibrations of the glass with PET-MAD, 6 runs (105 atoms): 1,717 to 2,238 s each on 4 vCPUs (AMD EPYC).", "r²SCAN relaxation of the glass in the DFT code, 6 runs (105 atoms): 118 to 232 s each on 16 vCPUs (AMD EPYC, Intel Xeon).", "levels of the glass in the DFT code, once with HSE06 and twice with dielectric-dependent PBE0, 6 runs (105 atoms): 243 to 508 s each on 16 vCPUs (AMD EPYC, Intel Xeon).", "melt and quench of the insulator on the channel with PET-MAD, 10 runs (280 atoms): 1,095 to 1,668 s each on 16 vCPUs (AMD EPYC).", "r²SCAN relaxation of the stack in the DFT code, 10 runs (376 atoms): 184 to 478 s each on 16 vCPUs (Intel Xeon)."]}